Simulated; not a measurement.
{"formula": "YAgGa2Al2", "space_group": "P-3m1", "property": "electric field gradients and quadrupole couplings", "method": {"name": "r²SCAN", "program": "dft", "known_error": "In our tests on 74 crystals, 83 quadrupole couplings of various elements lay typically 10% from the measured ones, and within 25% four times in five, though small ones can be far off."}, "notes": ["The gradients are for atoms at rest. Vzz is the tensor's principal value of largest size. A coupling is the size of eQVzz/h, for the isotope's tabulated quadrupole moment Q (Stone, IAEA, INDC(NDS)-0833, 2021)."], "caution": "Some of these results are doubtful; see the notes after them.", "values": {"sites": {"Y": {"Vzz_1e21_V_per_m2": 0.32, "asymmetry": 0.0}, "Ag": {"Vzz_1e21_V_per_m2": -2.23, "asymmetry": 0.0}, "Ga": {"Vzz_1e21_V_per_m2": 7.62, "asymmetry": 0.0, "isotope": "69Ga", "quadrupole_coupling_size_MHz": 31.5, "highest_NQR_line_MHz": 15.8}, "Al": {"Vzz_1e21_V_per_m2": 1.81, "asymmetry": 0.0, "Vzz_axis": "along c", "isotope": "27Al", "quadrupole_coupling_size_MHz": 6.42, "highest_NQR_line_MHz": 1.93}}}, "structure": {"cell": {"a": 4.347, "c": 6.789}, "sites": [["Y", "1a", 0, 0, 0], ["Ag", "1b", 0, 0, 0.5], ["Ga", "2d", "1/3", "2/3", 0.241], ["Al", "2d", "1/3", "2/3", 0.6886]], "relaxed_in": "r²SCAN", "starting_structure": "a calculated one from the Alexandria database"}, "ground_state": {"method": "r²SCAN", "program": "dft", "energy_above_hull_meV_per_atom": 81, "magnetic_order": "none"}, "notes_on_the_results": {"notes": ["By Löwdin's projections, Al's p orbital along the axis of Vzz holds 0.69 electrons, and the two across it 0.77 each on average. These counts move charge from anions to cations, so they compare only between sites with like neighbours, and to about 0.03 electron. In our tests an imbalance of under 0.2 electron followed the gradient poorly.", "At Y, Ag and Ga, a coarser mesh of k-points may change the gradient by up to a quarter, or by 0.04 × 10²¹ V/m² where it is small."]}, "run_times": {"this_property": ["r²SCAN single point with electric field gradients (6 atoms, 3,600 k-points): 7 s on 16 vCPUs (AMD EPYC).", "r²SCAN single point with electric field gradients (6 atoms, 2,250 k-points): 21 s on 4 vCPUs (AMD EPYC).", "r²SCAN single point (6 atoms, 972 k-points): 17 s on 4 vCPUs (Intel Xeon).", "Together these used 4.4 vCPU-minutes."]}}